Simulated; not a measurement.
{"formula": "Sc6MgZr", "space_group": "P4/mmm", "property": "a calculation that gave no result", "of": {"calculation": "magnetocrystalline anisotropy", "settings": {"functional": "r2SCAN", "self-consistent": false}}, "method": {"name": "magnetocrystalline anisotropy, for the crystal as relaxed in r²SCAN", "program": "dft"}, "caution": "The crystal's structure or ground state is in some doubt; see the notes after the results.", "structure": {"cell": {"a": 4.635, "c": 9.108}, "sites": [["Sc", "1a", 0, 0, 0], ["Sc", "1b", 0, 0, 0.5], ["Sc", "4i", 0, 0.5, 0.2551], ["Mg", "1c", 0.5, 0.5, 0], ["Zr", "1d", 0.5, 0.5, 0.5]], "relaxed_in": "r²SCAN", "starting_structure": "a calculated one from the Alexandria database"}, "ground_state": {"method": "r²SCAN", "program": "dft", "energy_above_hull_meV_per_atom": 62, "magnetic_order": "antiferromagnetic", "kind_of_order_is_decided_in_this_method": false}, "notes_on_the_results": {"notes": ["The anisotropy is not settled, since the spins' response to spin–orbit coupling could not be solved.", "The remaining notes are on the crystal's structure and ground state.", "The magnetic order is undecided, since the lowest states are too close to rank with confidence. DFT often gives a metal weak moments that the real one lacks, so this one's may not be real."]}, "run_times": {"this_calculation": ["r²SCAN single point with force-theorem magnetic anisotropy, stopped by an error (16 atoms, 98 k-points, spin-polarised): 3.8 min on 16 vCPUs (AMD EPYC)."]}}